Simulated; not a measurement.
{"formula": "Zr5Au4Al", "space_group": "P4/mmm", "property": "Mössbauer parameters", "of": {"nucleus": "197Au"}, "method": {"name": "r²SCAN", "program": "dft", "known_error": "Those of linear gold(I) were 11 to 38% too small, and those of square-planar gold(III) up to 1.9 mm/s off, most of all where the measured one is near zero. These runs use the DFT code's usual PAW data, as the ground state did."}, "notes": ["The hyperfine field rests on the calculated magnetic order, leaves out its orbital and dipolar parts, which can be as large, and isn't given as a value. It has hardly been tested at this nucleus, and may be several times off.", "Spin–orbit coupling is left out, which can move the gradients at and beside Au. In our tests it moved some heavy elements' by next to nothing, and Bi's in Bi₂Se₃ by over half.", "The gradients are those of the magnetic state, whose order, uneven filling of the orbitals or slight distortion can give a site a gradient or an asymmetry that the structure's symmetry forbids.", "The line was fitted to shifts from −1.47 to +2.45 mm/s, so one outside that range may be further off."], "caution": "The crystal's structure or ground state is in some doubt; see the notes after the results.", "values": {"sites": {"Au1": {"isomer_shift_mm_per_s": null, "quadrupole_splitting_mm_per_s": -2.33, "Vzz_1e21_V_per_m2": -22.0, "asymmetry": 0, "Vzz_axis": "along c", "contact_hyperfine_field_T": null}, "Au2": {"isomer_shift_mm_per_s": null, "quadrupole_splitting_mm_per_s": -2.14, "Vzz_1e21_V_per_m2": -20.2, "asymmetry": 0, "Vzz_axis": "along c", "contact_hyperfine_field_T": null}}}, "structure": {"cell": {"a": 3.08, "c": 20.521}, "sites": [["Zr", "1a", 0, 0, 0], ["Zr", "2g", 0, 0, 0.2004], ["Zr", "2g", 0, 0, 0.4009], ["Au", "2h", 0.5, 0.5, 0.1], ["Au", "2h", 0.5, 0.5, 0.2997], ["Al", "1d", 0.5, 0.5, 0.5]], "relaxed_in": "r²SCAN", "starting_structure": "a calculated one from the Alexandria database"}, "ground_state": {"method": "r²SCAN", "program": "dft", "energy_above_hull_meV_per_atom": 71, "magnetic_order": "antiferromagnetic", "kind_of_order_is_decided_in_this_method": false}, "notes_on_the_results": {"notes": ["The parameters are for atoms at rest. Velocities are for the γ ray of 77.3 keV. The splitting has the sign of eQVzz, for the ground level's tabulated quadrupole moment Q of +547 mb (Stone, IAEA, INDC(NDS)-0833, 2021). A site's number counts its element's sites in the structure's order.", "At Au1 the isomer shift comes out as +4.81 mm/s.", "At Au1 the calculation gives a contact hyperfine field of size 0.6 T.", "At Au2 the isomer shift comes out as +4.79 mm/s.", "At Au2 the calculation gives a contact hyperfine field of size 7.2 T.", "By Löwdin's projections in the DFT code, Au1's d orbitals hold 9.55 electrons, and dxy + dx²−y² − (dxz + dyz)/2 − dz² is +0.05, with z along the axis of Vzz; Au2's d orbitals hold 9.56 electrons, and dxy + dx²−y² − (dxz + dyz)/2 − dz² is +0.04, with z along the axis of Vzz. These counts move charge from anions to cations, so they compare only between sites with like neighbours, and to about 0.03 electron. A positive imbalance makes Vzz more positive, but uneven p orbitals, which aren't counted, often outweigh it.", "The isomer shift is against a source in Pt, from the density at the nucleus by a straight line that is fitted to the measured shifts of 12 sites. It misses those by nearly a fifth of their range, so the shift isn't given as a value.", "The remaining notes are on the crystal's structure and ground state.", "The magnetic order is undecided, since the lowest states are too close to rank with confidence. DFT often gives a metal weak moments that the real one lacks, so this one's may not be real."]}, "run_times": {"this_property": ["r²SCAN single point with electric field gradients (20 atoms, 484 k-points, spin-polarised): 1.7 min on 16 vCPUs (Intel Xeon).", "r²SCAN single point with electric field gradients on a coarser k-mesh as a check (20 atoms, 256 k-points, spin-polarised): 2.6 min on 4 vCPUs (Intel Xeon).", "r²SCAN single point, 2 runs (20 atoms, 256 k-points, spin-polarised): 79 to 86 s each on 16 vCPUs (AMD EPYC).", "Together these used 82 vCPU-minutes."]}}